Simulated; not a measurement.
{"formula": "Nb5Ge3", "space_group": "I4/mcm", "property": "relaxed structure and ground state", "method": {"name": "AM05", "program": "VASP 6.6.1", "in_general": "The crystal is relaxed with density functional theory in VASP, a plane-wave PAW code, using AM05, a GGA functional, with spin. DFT starts from a learned potential's guess (PET-MAD or PET-OMat) where that lies near the starting structure, and from the starting structure too where the guess goes far. A few collinear magnetic orders are tried wherever a moment survives, and the relaxation keeps the starting symmetry unless such an order lowers it. All this is at 0 K, for perfectly ordered crystals, without zero-point energy, spin–orbit coupling, a Hubbard U or long-range dispersion forces. VASP gives the energies, forces and stresses, and our own optimiser moves the atoms and the cell, with the stress corrected for the finite cutoff."}, "values": {"volume_Å3_per_atom": 16.25, "density_g_per_cm3": 8.72, "formation_energy_eV_per_atom": -0.564, "band_gap_eV": 0.0, "magnetic_order": "none"}, "structure": {"cell": {"a": 10.107, "c": 5.09}, "sites": [["Nb", "4b", 0, 0.5, 0.25], ["Nb", "16k", 0.0762, 0.2223, 0], ["Ge", "4a", 0, 0, 0.25], ["Ge", "8h", 0.1655, 0.6655, 0]], "relaxed_in": "AM05", "starting_structure": "a calculated one from the Materials Project", "before_relaxation": {"space_group": "I4/mcm", "cell": {"a": 10.213, "c": 5.162}, "sites": [["Nb", "4b", 0, 0.5, 0.25], ["Nb", "16k", 0.0757, 0.2223, 0], ["Ge", "4a", 0, 0, 0.25], ["Ge", "8h", 0.1652, 0.6652, 0]]}}, "notes_on_the_results": {"notes": ["Relaxed Nb₅Ge₃: space group I4/mcm, 16 atoms in the primitive cell, 16.25 Å³ per atom, 8.72 g/cm³", "Neighbours: Nb1 has 10 Nb (2 at 2.55 and 8 at 3.18 Å) and 4 Ge at 2.69 Å. Nb2 has 6 Ge (1 at 2.67, 3 at 2.69 and 2 at 2.93 Å) and 9 Nb at 2.88 to 3.36 Å. Ge1 has 2 Ge at 2.55 Å and 8 Nb at 2.69 Å. Ge2 has 10 Nb (2 at 2.67, 4 at 2.69 and 4 at 2.93 Å).", "Formation energy: −0.564 eV per atom, from bcc Nb (space group Im-3m) and Ge (space group Fd-3m).", "Magnetism: no moments. No lower state came from starting with parallel spins.", "Band gap (AM05): none, so it is a metal. The density of states at the Fermi level, averaged over about 0.1 eV, is 0.48 per eV per atom."]}, "run_times": {"this_calculation": ["VASP, AM05 single point, 4 runs (16 atoms): from 55 s (24 k-points, spin-polarised, light settings) to 1.9 min (160 k-points, spin-polarised, light settings) on 32 vCPUs, summing to 5.7 min.", "The learned potential PET-OMat, finite-difference Hessian to precondition DFT's relaxation, 2 runs (16 atoms): 12 s each on 4 vCPUs (AMD EPYC).", "VASP, AM05 relaxation, 2 runs (16 atoms): 3.6 min (180 k-points, 3 steps) and 5.7 min (81 k-points, 4 steps) on 32 vCPUs (AMD EPYC).", "VASP, AM05 single point with band energies (16 atoms, 160 k-points, bands at 82 k-points): 3.6 min on 32 vCPUs (AMD EPYC).", "Together these used 9.9 vCPU-hours."]}}